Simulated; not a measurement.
{"formula": "Zr2Ru3Sb2", "space_group": "R3m", "property": "second-order optical susceptibility", "method": {"name": "r²SCAN perturbation theory to third order, for the electrons at low frequency with the ions held", "program": "The DFT code, with our own scripts for the figures over directions", "known_error": "In our tests on CdTe, ZnGeP₂, GaAs and ZnO, whose gaps in r²SCAN are under 1.5 eV, the largest entries were 1.2, 1.2, 1.35 and 3.2 times those measured with infrared light (ZnO's by Zu et al., arXiv:2304.14532), and a smaller entry was far rougher."}, "notes": ["The response has local fields but no excitons, and keeps r²SCAN's own gap, which is about 0.8 eV on its k-mesh, though a mesh can miss the band edges.", "d is half of χ⁽²⁾, in Voigt's notation with x along a and z along c. Symmetry, and Kleinman's at low frequency, gives the entries that aren't listed, and all change sign in the inverted crystal.", "A powder's d is Kurtz and Perry's root mean square over orientations, which ignores phase matching. The largest d is a size, without its sign.", "The values leave out spin–orbit coupling."], "caution": "The crystal's structure or ground state is in some doubt; see the notes after the results.", "structure": {"cell": {"a": 4.504, "c": 21.958}, "sites": [["Zr", "3a", 0, 0, 0], ["Zr", "3a", 0, 0, 0.4922], ["Ru", "3a", 0, 0, 0.1245], ["Ru", "3a", 0, 0, 0.6185], ["Ru", "3a", 0, 0, 0.8729], ["Sb", "3a", 0, 0, 0.2511], ["Sb", "3a", 0, 0, 0.7433]], "relaxed_in": "r²SCAN", "starting_structure": "a calculated one from the Open Quantum Materials Database"}, "values": {"powder_d_pm_per_V": 90.8, "largest_d_with_pump_and_harmonic_polarised_alike_pm_per_V": 121, "light_polarised_for_that_d": "at θ = 85° from z and φ = −30° from x", "d_pm_per_V": {"d22": 120, "d33": 80.0, "d31": 9.63}, "refractive_indices_for_light_polarised": {"across c": 4.89, "along c": 4.808}, "miller_ratio_pm_per_V": 0.008}, "ground_state": {"method": "r²SCAN", "program": "dft", "energy_above_hull_meV_per_atom": 0, "magnetic_order": "none"}, "notes_on_the_results": {"notes": ["Miller's ratio is the powder's d over the cube of the mean linear susceptibility. The run bounds its own numerical error at 0.44 pm/V in an entry of d.", "The remaining notes are on the crystal's structure and ground state.", "Without spin–orbit coupling, a narrow gap in r²SCAN of a compound of Sb, Te, Hg or Tl can be too wide as well as too narrow."]}, "run_times": {"this_property": ["r²SCAN DFPT Raman tensors and χ⁽²⁾ with their ground state (7 atoms, 5×5×5 k-mesh, 9×9×9 k-mesh for the density and further k-points of its own for the field's response): 3.3 min on 16 vCPUs (AMD EPYC)."]}}